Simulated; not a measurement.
{"formula": "YRh2", "space_group": "P6_3/mmc", "property": "electric field gradients and quadrupole couplings", "method": {"name": "r²SCAN", "program": "dft", "known_error": "In our tests on 74 crystals, 83 quadrupole couplings of various elements lay typically 10% from the measured ones, and within 25% four times in five, though small ones can be far off."}, "notes": ["The gradients are for atoms at rest. Vzz is the tensor's principal value of largest size. A site's number counts its element's sites in the structure's order."], "caution": "Some of these results are doubtful; see the notes after them.", "structure": {"cell": {"a": 5.299, "c": 8.684}, "sites": [["Y", "4f", "1/3", "2/3", 0.0669], ["Rh", "2a", 0, 0, 0], ["Rh", "6h", 0.8315, 0.663, 0.25]], "relaxed_in": "r²SCAN", "starting_structure": "a calculated one from the Alexandria database"}, "values": {"sites": {"Y": {"Vzz_1e21_V_per_m2": -0.19, "asymmetry": 0.0}, "Rh1": {"Vzz_1e21_V_per_m2": -1.64, "asymmetry": 0.0, "Vzz_axis": "along c"}, "Rh2": {"Vzz_1e21_V_per_m2": -6.13, "asymmetry": 0.31, "Vzz_axis": "at right angles to c"}}}, "ground_state": {"method": "r²SCAN", "program": "dft", "energy_above_hull_meV_per_atom": 35, "magnetic_order": "none"}, "notes_on_the_results": {"notes": ["By Löwdin's projections, Rh1's d orbitals hold 8.28 electrons, and dxy + dx²−y² − (dxz + dyz)/2 − dz² is +0.25, with z along the axis of Vzz; Rh2's d orbitals hold 8.30 electrons, and dxy + dx²−y² − (dxz + dyz)/2 − dz² is +0.15, with z along the axis of Vzz. These counts move charge from anions to cations, so they compare only between sites with like neighbours, and to about 0.03 electron. A positive imbalance makes Vzz more positive, but uneven p orbitals, which aren't counted, often outweigh it.", "At Y, a coarser mesh of k-points may change the gradient by up to a quarter, or by 0.04 × 10²¹ V/m² where it is small.", "The remaining notes are on the crystal's structure and ground state.", "The crystal lies 35 meV per atom above another structure of this formula, a measured one (COD 1537870) in space group Fd-3m."]}, "run_times": {"this_property": ["r²SCAN single point with electric field gradients (12 atoms, 1,152 k-points): 11 s on 16 vCPUs (Intel Xeon).", "r²SCAN single point with electric field gradients (12 atoms, 600 k-points): 24 s on 4 vCPUs (Intel Xeon).", "r²SCAN single point (12 atoms, 600 k-points): 39 s on 4 vCPUs (Intel Xeon).", "Together these used 7.1 vCPU-minutes."]}}